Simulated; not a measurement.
{"formula": "SrCeAs2", "space_group": "P6_3/mmc", "property": "band gap", "method": {"name": "HSE06, without phonons or spin–orbit coupling, but for the values that name the coupling", "program": "dft", "known_error": "In our three tests on gaps that end in an empty f level, HSE06 without spin–orbit coupling lay 0 to 1.1 eV above the measured optical gap."}, "notes": ["HSE06's band edges were sought on its k-mesh, at points where the ground state's bands lie at or near their edges, and where its own levels pointed to a narrower gap. So a place that symmetry doesn't fix is usually taken from those bands, and is only rough.", "Coordinates of k are in the reciprocal axes of the conventional cell.", "The remaining notes are on the crystal's structure and ground state.", "r²SCAN leaves the 4f electron of trivalent Ce at the Fermi level, which can make an insulator a metal. A partly filled 4f shell has several states in r²SCAN, and a calculation can end in one that is up to 0.1 eV per atom above the lowest."], "caution": "The crystal's structure or ground state is in some doubt; see the notes after the results.", "structure": {"cell": {"a": 4.291, "c": 14.221}, "sites": [["Sr", "2c", "1/3", "2/3", 0.25], ["Ce", "2a", 0, 0, 0], ["As", "4f", "1/3", "2/3", 0.6097]], "relaxed_in": "r²SCAN+rVV10", "starting_structure": "a calculated one, made by putting other elements into a structure from the Materials Project or the Crystallography Open Database and relaxing it with the learned potential PET-OMat"}, "values": {"band_gap_eV": 1.12, "gap_type": "indirect", "valence_top_at": "near k = (0.13, 0.13, 0)", "conduction_bottom_at": "M", "least_direct_gap_eV": 1.27, "least_direct_gap_at": "M", "band_gap_with_spin_orbit_eV": 1.07}, "ground_state": {"method": "r²SCAN+rVV10", "program": "dft", "energy_above_hull_meV_per_atom": 22, "band_gap_eV": 0.68, "magnetic_order": "none"}, "notes_on_the_results": {"notes": ["The gap with spin–orbit coupling is HSE06's, less the 0.05 eV that the coupling takes from the gap in r²SCAN on this structure.", "The remaining notes are on the crystal's structure and ground state.", "The crystal lies 22 meV per atom above another structure of this formula, one from Alexandria in space group R-3m.", "Its Ce comes out tetravalent, with no moment, which is doubtful in a compound without N, O, F or Cl: in our tests Ce was trivalent in all 30 such compounds that had a gap and a measured structure, though most of their formulas ask for that. So the real crystal, if it exists, may have moments on Ce, and then a narrower gap or none, whatever the method's usual error."]}, "run_times": {"this_property": ["HSE06 single point with band energies (8 atoms, 98 k-points, bands at 5 k-points): 2.2 min on 16 vCPUs (Intel Xeon).", "r²SCAN single point, 2 runs (8 atoms): 11 s (54 k-points) and 15 s (243 k-points) on 4 vCPUs (Intel Xeon).", "r²SCAN single point with band energies, 2 runs (8 atoms, 147 k-points): 18 s (bands at 27 k-points) and 20 s (bands at 70 k-points) on 4 vCPUs (Intel Xeon).", "r²SCAN+SOC single point with band energies (8 atoms, 98 k-points, with a search for the band edges over many further k-points): 13 s on 16 vCPUs (Intel Xeon).", "Together these used 43 vCPU-minutes.", "Of these, the runs added for a study of the band edges with spin–orbit coupling (methods run: r²SCAN, r²SCAN+SOC) used 7.7 vCPU-minutes.", "A calculation may also rest on runs that weren't added for it."]}}